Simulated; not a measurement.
{"what": "Modifying a surface, as before an etch: added H, on bare diamond(100), with symmetric dimers (2×1)", "coverage": "16 H atoms in the cell, which is 15.8 per nm², or 1 for each (1×1) cell of the unreconstructed face", "series": "The coverage changes, through 2, 4, 8, 12, 16, 20 and 24 in the cell.", "method": "Plane-wave PAW DFT in our DFT code, with a smooth cutoff centred on 570 eV, a Γ-centred 3×3 mesh, a dipole correction, and Gaussian smearing of 0.02 eV, extrapolated to zero. Slabs and gases were relaxed in r²SCAN+rVV10. RPBE, rev-vdW-DF2 and HSE06 are single points on the r²SCAN+rVV10 structures and lattice, and of those only rev-vdW-DF2 has dispersion. The cell keeps the untreated lattice, so a modified layer can be strained. Energies have no zero-point, thermal or spin–orbit terms, and none is a barrier. Each slab's energy had a search for lower electronic states, spin-polarised ones included (a lighter one in HSE06). Each gas is the lowest of a few shapes, in each functional's own lowest spin, which needn't be the measured ground state.", "starting_surface": "C₁₂₈H₁₆, over 101.2 Å². The slab was cut from the bulk crystal, with 8 atomic layers and a back of H-ended dimers. The lowest 3 layers and their H are held. In r²SCAN+rVV10 this slab is slightly lower with weak magnetic moments, which may be an artefact of the functional.", "search": "Basin hopping with short anneals, on the learned potentials PET-MAD-XS and PET-MAD-S (1.6), which have no spin, tried 26,064 structures, with the added atoms on the surface, in its bonds and beneath it. The lowest structures from other starting surfaces, at a lower coverage (repeated at other sites) and with other added elements were also tried here, first on a learned potential. The surface's own atoms could move, but none was added or lost. A structure didn't count if a molecule had come off (but for a hydride that hydrogen bonds hold), if two like added atoms had bonded, if one lay among the held atoms, or if it stood over 6 Å above the starting top. DFT calculated 6 of them and relaxed 2, with PET-MAD-S choosing the optimiser's steps. The lowest in this cell needn't be the real surface's form, nor one that it can reach.", "known_errors": "This kind's check against measurements passed for structures, and missed for energies and levels. In r²SCAN+rVV10, 25 bond lengths of adatoms on metals, Si and Ge were off by a mean 1.3% (0.03 Å), and the commonest site was right in all 30 layers, though for I on Ni(100) the lowest structure was a rebuilt one, and not the measured overlayer. It overbound H, O, Cl and I on metals by a mean 12% of the bond to the free atom (0.41 eV in 14 cases, against a mark of 8%), and by 28% in the four with a halogen. On those 14, rev-vdW-DF2 erred by 12% and RPBE by 5%. They take the lowest calculated coverage, which can be below the measured one. In r²SCAN+rVV10, eight changes of a work function, ionisation energy or electron affinity were off by a mean 38% (0.51 eV, against a mark of 25%), and 11 of 12 measured signs were right. The largest error was 87% (2.6 eV), for O on diamond, where the search found a rebuilt layer that the real surface needn't have. No binding energy was checked on a semiconductor. Against nine measured enthalpies of reactions among main-group gases, the bare electronic energies were off by a mean 2% (0.16 eV) in r²SCAN+rVV10, 8% in RPBE, 5% in rev-vdW-DF2 and 2% in HSE06. Against four of tungsten's fluorides, which also lack spin–orbit coupling, r²SCAN+rVV10 overbound by a mean 7% (0.9 eV). Removal energies haven't been checked against measurements, and aren't etch rates. They can jump by several eV between coverages, with how well the hole heals. Of about 1,600 whose remaining atoms another calculation also reached, a fifth were over 10% lower with the rest in its lowest known form. RPBE's removal energies can be far below the others'. In one test each on Si, TiN and HfO₂, relaxing the slabs in RPBE at its own volume raised them by 1, 5 and 19% (up to 0.65 eV), which closed under a fifth of that difference. A second search, twice as hard and from another seed, ended over 0.05 eV a cell above or below the first in 3 of 78 plain overlayers, and in 33 of 76 rebuilt layers. Those 33 differed by a median 3% of the mean reaction energy (0.04 eV), and four by over 10%. On the same structures and one k-point, VASP differed from our DFT code by a mean 0.7% in both 173 reaction energies (0.01 eV) and 100 removal energies (0.03 eV).", "lowest_structure_in_r²SCAN+rVV10": "The added atoms lie on the surface, and break none of its back bonds.", "reaction_energies_eV (negative is downhill)": [{"reaction": "1/2 H₂(g) → H(surface)", "mean_from_the_starting_surface": {"r²SCAN+rVV10": -2.01, "RPBE": -1.79, "rev-vdW-DF2": -1.88, "HSE06": -2.04}, "methods_on_its_sign": "they agree", "mean_from_12_to_16_in_the_cell": {"r²SCAN+rVV10": -1.94, "RPBE": -1.71, "rev-vdW-DF2": -1.81, "HSE06": -1.96}}, {"reaction": "H(g) → H(surface)", "mean_from_the_starting_surface": {"r²SCAN+rVV10": -4.34, "RPBE": -4.08, "rev-vdW-DF2": -4.31, "HSE06": -4.3}, "methods_on_its_sign": "they agree"}], "taking_off_an_atom": {"about": "The energy to take one atom of the surface into the gas, alone or with ligands from within 5 Å. PET-MAD-S ranked up to 12 unlike atoms that have enough within that reach, mostly with only their own and the nearest others, and DFT relaxed what the easiest of those left behind. That had no further search, so each value is an upper bound on its reaction's energy in this cell. A lone atom was taken from a modified site. Bonds and moves are net changes, since a like atom can drop into the hole. Only these products were tried.", "from_this_surface": [{"leaves_as": "CH(g)", "its_unpaired_electrons_in_r²SCAN+rVV10": 1, "energy_eV": {"r²SCAN+rVV10": 10.75, "RPBE": 10.03, "rev-vdW-DF2": 10.8, "HSE06": 11.14}, "methods_on_the_sign": "they agree", "bonds_cut": {"C–C": 3}, "its_ligands": "It had 1 of its 1 ligand already.", "atoms_tried": 3, "largest_move_of_the_rest_Å": 0.38}, {"leaves_as": "CH₂(g)", "its_unpaired_electrons_in_r²SCAN+rVV10": 2, "energy_eV": {"r²SCAN+rVV10": 9.88, "RPBE": 9.41, "rev-vdW-DF2": 10.27, "HSE06": 10.32}, "methods_on_the_sign": "they agree", "bonds_cut": {"C–C": 3, "C–H": 1}, "its_ligands": "It had 1 of its 2 ligands, and took 1 from other atoms.", "atoms_tried": 3, "largest_move_of_the_rest_Å": 0.36}, {"leaves_as": "CH₄(g)", "its_unpaired_electrons_in_r²SCAN+rVV10": 0, "energy_eV": {"r²SCAN+rVV10": 8.74, "RPBE": 7.75, "rev-vdW-DF2": 8.61, "HSE06": 8.96}, "methods_on_the_sign": "they agree", "bonds_cut": {"C–C": 3, "C–H": 3}, "its_ligands": "It had 1 of its 4 ligands, and took 3 from other atoms.", "atoms_tried": 3, "largest_move_of_the_rest_Å": 0.42}], "from_the_starting_surface": [{"leaves_as": "C(g)", "its_unpaired_electrons_in_r²SCAN+rVV10": 2, "energy_eV": {"r²SCAN+rVV10": 9.87, "RPBE": 9.75, "rev-vdW-DF2": 10.45, "HSE06": 10.34}, "methods_on_the_sign": "they agree", "bonds_cut": {"C–C": 3}, "atoms_tried": 3, "largest_move_of_the_rest_Å": 0.55, "doubts": ["Some of these results are doubtful; see the notes after them."], "notes_on_the_results": {"doubts": ["In r²SCAN+rVV10 the program warned of: unconfirmed state.", "In RPBE the program warned of: unconfirmed state.", "In rev-vdW-DF2 the program warned of: unconfirmed state."]}}]}, "the_modified_layer": {"about": "All in r²SCAN+rVV10, as means over each group. For the surface's own atoms, two numbers are the values before and after the modification. Bonds are judged by distance. A back bond joins two of the starting surface's atoms, other than H and terminal groups, and counts as broken once it's 25% longer or another atom has gone into it. ICOHP (more negative for a stronger covalent bond, and not a bond energy) and the bond order ICOBI come from our DFT code's own, still provisional projection, and compare only between bonds of the same elements. Bader's charges are left out where their basins are in doubt. Löwdin's depend on the projection, and show only trends.", "added_atoms": [{"atoms": "16 H, bonded to 1 C", "height_over_those_Å": 1.01, "Bader_charge_e": -0.03, "Löwdin_charge_e": 0.16, "H–C": {"length_Å": 1.095, "ICOHP_eV": -8.42, "ICOBI": 0.93}}], "lowest_and_highest_added_atom_over_the_starting_top_Å": [1.08, 1.11], "mean_distance_to_the_nearest_like_added_atom_Å": {"H": 2.48}, "the_surface's_atoms": [{"atoms": "16 C, bonded to 1 H of the added atoms", "rise_Å": 0.09, "Bader_charge_e": [-0.04, 0.01], "change_of_Löwdin_charge_e": -0.15, "size_of_the_Hirshfeld_moment_μB": [0.26, 0], "back_bonds_an_atom": {"before": 3.0, "kept": 3.0}, "kept_back_bonds": {"to": "C", "length_Å": [1.469, 1.566], "ICOHP_eV": [-12.84, -10.08], "ICOBI": [1.185, 0.961]}}], "broken_back_bonds_in_the_cell": 0, "the_cell's_net_and_summed_absolute_moments_μB": {"before": [0.0, 4.2]}}, "levels_eV": {"about": "The edges are the highest filled and lowest empty levels on the mesh, from the vacuum over the top face. The whole slab's are often states of its untreated back. They are a thin slab's, which may be surface states, and aren't the bulk's ionisation energy or electron affinity.", "edges": {"r²SCAN+rVV10": {"before": {"whole_slab": [-5.97, -4.09]}, "after": {"whole_slab": [-4.39, -0.44]}}, "HSE06": {"before": {"whole_slab": [-6.35, -3.8]}, "after": {"whole_slab": [-4.87, -0.55]}}}, "rise_of_the_vacuum_level_over_the_held_atoms'_potential": {"r²SCAN+rVV10": -2.62, "RPBE": -2.6, "rev-vdW-DF2": -2.64, "HSE06": -2.69}}, "other_structures": {"others_that_r²SCAN+rVV10_relaxed_to_within_0.01_to_0.2_eV_a_cell": 0, "some_with_other_sites_or_bonds (which needn't be the next lowest)": [{"r²SCAN+rVV10_energy_above_this_one_eV_a_cell": 0.55, "added_atoms": "16 H bonded to 1 C. Broken bonds of the surface's own: 8. New ones: 8."}]}, "structure": {"about": "Relaxed in r²SCAN+rVV10, in Cartesian Å, and without its 64 deepest atoms.", "cell": [[10.062, 0.0, 0.0], [0.0, 10.062, 0.0], [0.0, 0.0, 27.0]], "added": ["H 2.52 3.76 10.14", "H 5.03 3.76 10.14", "H 7.55 3.76 10.14", "H 0.00 3.76 10.14", "H 5.03 8.80 10.14", "H 7.55 8.80 10.14", "H 2.52 8.80 10.14", "H 0.00 8.80 10.14", "H 2.52 6.32 10.11", "H 7.55 6.32 10.11", "H 5.03 6.32 10.11", "H 5.03 1.29 10.11", "H 2.52 1.29 10.11", "H 7.55 1.29 10.11", "H 0.00 1.29 10.11", "H 0.00 6.32 10.11"], "others": ["C 7.55 3.35 9.12", "C 5.03 3.35 9.12", "C 0.00 3.35 9.12", "C 2.52 3.35 9.12", "C 7.55 8.38 9.12", "C 0.00 8.38 9.12", "C 2.52 8.38 9.12", "C 5.03 8.38 9.12", "C 7.55 1.73 9.11", "C 7.55 6.76 9.11", "C 0.00 1.73 9.11", "C 0.00 6.76 9.11", "C 2.52 1.73 9.11", "C 2.52 6.76 9.11", "C 5.03 1.73 9.11", "C 5.03 6.76 9.11", "C 6.29 3.71 8.32", "C 8.80 3.71 8.32", "C 1.26 3.71 8.32", "C 3.77 3.71 8.32", "C 6.29 8.74 8.32", "C 8.80 8.74 8.32", "C 1.26 8.74 8.32", "C 3.77 8.74 8.32", "C 6.29 6.41 8.29", "C 3.77 6.41 8.29", "C 6.29 1.37 8.29", "C 8.80 6.41 8.29", "C 8.80 1.37 8.29", "C 1.26 6.41 8.29", "C 1.26 1.37 8.29", "C 3.77 1.37 8.29", "C 6.29 5.04 7.50", "C 3.77 5.04 7.50", "C 8.80 5.04 7.50", "C 1.26 5.04 7.50", "C 6.29 0.01 7.50", "C 8.80 0.01 7.50", "C 1.26 0.01 7.50", "C 3.77 0.01 7.50", "C 6.29 7.59 7.31", "C 6.29 2.56 7.31", "C 8.80 2.56 7.31", "C 1.26 2.56 7.31", "C 3.77 2.56 7.31", "C 8.80 7.59 7.31", "C 1.26 7.59 7.31", "C 3.77 7.59 7.31", "C 5.03 5.04 6.58", "C 7.55 5.04 6.58", "C 0.00 5.04 6.58", "C 2.52 5.04 6.58", "C 5.03 0.01 6.58", "C 7.55 0.01 6.58", "C 0.00 0.01 6.58", "C 2.52 0.01 6.58", "C 5.03 2.56 6.46", "C 7.55 2.56 6.46", "C 0.00 2.56 6.46", "C 2.52 2.56 6.46", "C 5.03 7.59 6.46", "C 7.55 7.59 6.46", "C 0.00 7.59 6.46", "C 2.52 7.59 6.46", "C 5.03 6.29 5.68", "C 7.55 6.29 5.68", "C 0.00 6.29 5.68", "C 2.52 6.29 5.68", "C 5.03 1.26 5.68", "C 7.55 1.26 5.68", "C 0.00 1.26 5.68", "C 2.52 1.26 5.68", "C 5.03 3.82 5.57", "C 7.55 3.82 5.57", "C 2.52 3.82 5.57", "C 0.00 3.82 5.57", "C 5.03 8.85 5.57", "C 7.55 8.85 5.57", "C 2.52 8.85 5.57", "C 0.00 8.85 5.57"]}, "run_times": ["r²SCAN+rVV10 relaxation of the starting surface in our DFT code, with other functionals' single points (144 atoms): 2,129 s on 16 vCPUs (AMD EPYC).", "r²SCAN+rVV10 relaxations of a gas in our DFT code, with other functionals' single points, 6 runs (1 to 5 atoms): 29 to 1,543 s each on 8 vCPUs (AMD EPYC).", "relaxations with the treatment undone, on the learned potential PET-MAD-S (1.6): 64 s on 16 vCPUs (Intel Xeon).", "r²SCAN+rVV10 relaxations of the surfaces that products leave behind, in our DFT code, with other functionals' single points, 2 runs (143 to 158 atoms): 2,890 to 6,839 s each on 16 vCPUs (AMD EPYC).", "HSE06 single points in our DFT code, from r²SCAN+rVV10's states, 2 runs (143 to 158 atoms): 88 to 140 s each on one H200.", "basin hopping on the learned potentials PET-MAD-XS and PET-MAD-S (1.6), 2 runs (160 atoms): 6,039 to 8,144 s each on 16 vCPUs (AMD EPYC, Intel Xeon).", "r²SCAN+rVV10 relaxations of a coverage's candidates in our DFT code, with other functionals' single points (160 atoms): 2,069 s on 16 vCPUs (AMD EPYC).", "relaxations with a learned potential, and not DFT, 3 runs (160 atoms): 1 s each on one shared H100.", "a look for atoms to remove, on the learned potential PET-MAD-S (1.6): 63 s on 16 vCPUs (AMD EPYC)."]}